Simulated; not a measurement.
{"formula": "SnGeOF2", "space_group": "C2/m", "property": "effective masses", "method": {"name": "r²SCAN+rVV10 without spin–orbit coupling or phonons, as the bare bands' conductivity masses, averaged over each edge's carriers at 300 K", "program": "The DFT code and BoltzTraP2 26.3.1", "known_error": "In our tests against HSE06 with spin–orbit coupling, r²SCAN's mean masses were 8% off for the electrons of 12 semiconductors and 13% off for the holes of nine, which were mostly too light."}, "notes": ["A carrier's mass is the harmonic mean over directions.", "The distance to the next band is the least at one k-point, among the states within 0.1 eV of the edge.", "Spin–orbit coupling on its heavy atoms can change the masses markedly.", "Coordinates of k are in the reciprocal axes of the conventional cell.", "The remaining notes are on the crystal's structure and ground state.", "The gap in r²SCAN+rVV10 is typically 20 to 30% too narrow, by our tests."], "values": {"electron_mass_mₑ": 1.2, "electron_masses_by_direction_mₑ": {"along b": 0.87, "at 18° from c": 0.98, "at 18° from the normal to the bc plane": 3.4}, "electron_density_of_states_mass_mₑ": 2.5, "effective_density_of_conduction_states_at_300_K_per_cm3": 1e+20, "conduction_bottom_at": "near k = (0.03, 0.72, 0.5)", "distance_to_the_next_conduction_band_eV": 0.25, "hole_mass_mₑ": 1.5, "hole_masses_by_direction_mₑ": {"at 8° from c": 0.99, "along b": 1.5, "at 8° from the normal to the bc plane": 3.0}, "hole_density_of_states_mass_mₑ": 3.1, "effective_density_of_valence_states_at_300_K_per_cm3": 1.4e+20, "valence_top_at": "near k = (0, 0.3, 0)", "distance_to_the_next_valence_band_eV": 0.31}, "structure": {"cell": {"a": 8.972, "b": 7.93, "c": 4.856, "beta": 99.46}, "sites": [["Sn", "4g", 0, 0.2106, 0], ["Ge", "4i", 0.2717, 0, 0.5016], ["O", "4i", 0.1117, 0, 0.2104], ["F", "8j", 0.1771, 0.1693, 0.6989]], "relaxed_in": "r²SCAN+rVV10", "starting_structure": "a calculated one, made by putting other elements into a structure from the Materials Project or the Crystallography Open Database and relaxing it with the learned potential PET-OMat"}, "ground_state": {"method": "r²SCAN+rVV10", "program": "dft", "energy_above_hull_meV_per_atom": 82, "magnetic_order": "none"}, "run_times": {"this_property": ["r²SCAN+rVV10 single point with band energies, 5 runs (10 atoms, 60 k-points): from 8 s (bands at 261 k-points) to 12 s (bands at 320 k-points) on 16 vCPUs (AMD EPYC), summing to 55 s.", "r²SCAN+rVV10 single point with band energies (10 atoms, 60 k-points, bands at 1 k-point): 6 s on 4 vCPUs (AMD EPYC).", "BoltzTraP2, band interpolation and Boltzmann transport (10 atoms, 5 bands, 606 irreducible k-points): 6 s on 4 vCPUs (AMD EPYC).", "Together these used 15 vCPU-minutes."]}}